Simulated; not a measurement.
{"formula": "CaCuO2", "space_group": "P2_1/m", "property": "magnetic ground state among collinear orders", "method": {"name": "r²SCAN+U (U = 3 eV on Cu)", "program": "dft", "known_error": "It can choose the wrong order, or give one to a crystal that really has none, and on three antiferromagnets of divalent Cu in our tests, r²SCAN with a U made the strongest coupling 1.3 to 1.9 times the measured one. Its competing phases and elements may have used any of our builds. Put on one zero, their energies agreed within 0.13 meV per atom in nine of ten, but about one magnetic run in fifty ended in another state."}, "notes": ["The moments are spins alone, and a site's is that within a sphere whose radius is about 0.4 of its atom's shortest bond.", "A label such as O1 counts that element's sites, in the structure's order.", "In our tests on ten oxides and oxychlorides of divalent Cu, the gap in r²SCAN with a U missed measured ones by 0.4 eV on average, and was from 1.0 too narrow to 0.4 too wide."], "caution": "Some of these results are doubtful; see the notes after them.", "values": {"magnetic_order": "antiferromagnetic", "kind_of_order_is_decided_in_this_method": true, "net_moment_μB_per_formula_unit": 0.0, "site_moments_μB": {"Cu": [0.6, -0.6], "O1": [0.07, -0.07], "O2": [0.04, -0.04]}, "list_of_orders": [{"order": "the ground state's order (spins opposed in half of the Cu–Cu pairs at 3.05 Å, none at 3.38 Å, all at 4.51 Å, half at 5.32 Å and all at 6.49 Å)", "energy_meV_per_magnetic_atom": -54}, {"order": "spins opposed in half of the Cu–Cu pairs at 3.05 Å, none at 3.38 Å, all at 4.51 Å, half at 5.32 Å and none at 6.49 Å", "energy_meV_per_magnetic_atom": -53}, {"order": "spins opposed in half of the Cu–Cu pairs at 3.05 Å, all at 3.38 Å, all at 4.51 Å, half at 5.32 Å and all at 6.49 Å", "energy_meV_per_magnetic_atom": -53}, {"order": "spins opposed in half of the Cu–Cu pairs at 3.05 Å, all at 3.38 Å, all at 4.51 Å, half at 5.32 Å and none at 6.49 Å", "energy_meV_per_magnetic_atom": -52}, {"order": "parallel spins", "energy_meV_per_magnetic_atom": 0}]}, "structure": {"cell": {"a": 3.441, "b": 4.442, "c": 6.608, "beta": 103.06}, "sites": [["Ca", "2e", 0.2444, 0.25, 0.3591], ["Cu", "2e", 0.2781, 0.25, 0.869], ["O", "2e", 0.6642, 0.25, 0.1185], ["O", "2e", 0.8592, 0.25, 0.6265]], "relaxed_in": "r²SCAN+U (U = 3 eV on Cu)", "starting_structure": "a calculated one from the Open Quantum Materials Database"}, "ground_state": {"method": "r²SCAN+U", "program": "dft", "energy_above_hull_meV_per_atom": 83}, "notes_on_the_results": {"notes": ["By their coarse meshes of k-points, the list's energies can be several meV off.", "Another structure of this formula, one from the Materials Project in space group P4/mmm, lies 71 meV per atom below the crystal.", "Spins are opposed in half of the Cu–Cu pairs at 3.01 Å and in none at 3.44 Å. The pairs that O bridges at over 140° are Cu–O–Cu at 4.44 Å (170°), all opposed.", "This is the lowest state found from 13 collinear starts. The list's distances and energies, per Cu, are from rougher runs with fewer k-points, on the structure relaxed from parallel spins. With the two compared states relaxed and with the full k-points, this state lies 65 meV per Cu below parallel spins. The list leaves out further states, from −0.9 up.", "In its magnetic order, a distortion strains the crystal by up to 0.2% and shifts atoms by up to 0.03 Å, which is averaged out in the structure that is given. Before that averaging, Cu has 4 O (2 at 1.87 to 1.90 and 2 at 2.18 to 2.28 Å).", "The electrons with a U may settle in several states, and this is the lowest that a search found in this cell."]}}